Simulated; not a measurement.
{"formula": "CsK2OCl", "space_group": "P4/mmm", "property": "band gap", "method": {"name": "HSE06, without phonons or spin–orbit coupling, but for the values that name the coupling", "program": "dft", "known_error": "In our tests on 150 semiconductors to which it gave 1 to 4 eV, HSE06 missed the measured gap by 0.3 eV on average, and was up to about 1 eV too narrow in ionic ones."}, "structure": {"cell": {"a": 5.139, "c": 5.696}, "sites": [["Cs", "1a", 0, 0, 0], ["K", "2e", 0, 0.5, 0.5], ["O", "1b", 0, 0, 0.5], ["Cl", "1c", 0.5, 0.5, 0]], "relaxed_in": "r²SCAN+rVV10", "starting_structure": "a calculated one from the Alexandria database"}, "values": {"band_gap_eV": 1.74, "gap_type": "direct", "valence_top_at": "Γ", "conduction_bottom_at": "Γ", "least_direct_gap_eV": 1.74, "band_gap_with_spin_orbit_eV": 1.74}, "ground_state": {"method": "r²SCAN+rVV10", "program": "dft", "energy_above_hull_meV_per_atom": 90, "band_gap_eV": 0.83, "magnetic_order": "none"}, "notes_on_the_results": {"notes": ["Spin–orbit coupling doesn't change the gap in r²SCAN on this structure, and so is taken not to change HSE06's."]}, "run_times": {"this_property": ["HSE06 single point with band energies (5 atoms, 108 k-points, bands at 1 k-point): 15 s on 16 vCPUs (Intel Xeon).", "r²SCAN single point, 2 runs (5 atoms): 8 s (64 k-points) and 12 s (250 k-points) on 4 vCPUs (Intel Xeon).", "r²SCAN single point with band energies, 2 runs (5 atoms, 150 k-points): 8 s (bands at 3 k-points) and 11 s (bands at 98 k-points) on 4 vCPUs (Intel Xeon).", "r²SCAN+SOC single point with band energies (5 atoms, 96 k-points, with a search for the band edges over many further k-points): 6 s on 16 vCPUs (AMD EPYC).", "Together these used 8.2 vCPU-minutes.", "Of these, the runs added for a study of the band edges with spin–orbit coupling (methods run: r²SCAN, r²SCAN+SOC) used 4.2 vCPU-minutes.", "A calculation may also rest on runs that weren't added for it."]}}